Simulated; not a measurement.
{"formula": "Ba3AlF9", "space_group": "Pnma", "property": "point defect", "of": {"defect": "Y on Ba's site", "site": ["Ba", "4c", 0.1699, 0.25, 0.5429]}, "method": {"name": "r²SCAN supercell at one k-point, searched from several starting structures in PBEsol, corrected for its size, and set against HSE06's band edges", "program": "VASP 6.6.1, with our DFT code for the band edges and the permittivity, our DFT code for the search for higher spins, and pydefect 0.10.1 for the correction"}, "notes": ["The remaining notes are on the crystal's structure and ground state.", "The gap of a halide in r²SCAN is typically 25 to 35% too narrow, by our tests."], "values": {"host_band_gap_eV": 8.95, "stable_charges": [1, -1, -2, -3], "further_charges_may_be_stable": true, "transition_levels": [{"charges": "+1/-1", "above_valence_band_eV": 8.03, "below_conduction_band_eV": 0.92}, {"charges": "-1/-2", "above_valence_band_eV": 8.38, "below_conduction_band_eV": 0.57}, {"charges": "-2/-3", "above_valence_band_eV": 8.54, "below_conduction_band_eV": 0.4}], "formation_energy_with_fermi_level_at_valence_band_top_eV": {"+1": -5.63, "0": 2.41, "-1": 10.44, "-2": 18.81, "-3": 27.36}, "formation_energy_with_fermi_level_in_mid_gap_eV": -1.15, "growth_for_these_energies": {"favours_the_defect": "most", "chemical_potentials_from_elements_at_0_K_eV": {"Y": -2.18, "Ba": -1.83}, "in_equilibrium_with": ["the phases into which the crystal would decompose, in its place", "elemental Al", "solid BaF₂ from the Materials Project", "solid Ba₃Al₂F₁₂ from the Materials Project", "solid Ba₄Y₃F₁₇ from the Materials Project"]}, "unpaired_electrons": {"+1": 0, "-1": 0, "-2": 1, "-3": 2}, "capture_of_a_carrier": {"charge_before": -1, "captures": "hole", "zero_phonon_line_eV": 8.03, "relaxation_energy_eV": 1.8, "mean_phonon_energy_meV": null, "huang_rhys_factor": null, "classical_barrier_to_nonradiative_capture_eV": null, "emission_peak_if_radiative_eV": 6.23, "emission_width_at_300_K_eV": 0.75}}, "structure": {"cell": {"a": 10.072, "b": 5.543, "c": 14.835}, "sites": [["Ba", "4c", 0.053, 0.25, 0.1015], ["Ba", "4c", 0.1699, 0.25, 0.5429], ["Ba", "4c", 0.2653, 0.25, 0.8202], ["Al", "4c", 0.4788, 0.25, 0.1682], ["F", "4c", 0.1381, 0.25, 0.275], ["F", "4c", 0.3281, 0.25, 0.1011], ["F", "4c", 0.3601, 0.25, 0.6523], ["F", "8d", 0.0458, 0.0179, 0.4071], ["F", "8d", 0.0812, 0.5192, 0.7413], ["F", "8d", 0.1491, 0.0032, 0.9567]], "relaxed_in": "r²SCAN", "starting_structure": "a measured one from the Crystallography Open Database"}, "ground_state": {"method": "r²SCAN", "program": "our DFT code", "energy_above_hull_meV_per_atom": 8, "magnetic_order": "none"}, "notes_on_the_results": {"notes": ["Charges from +1 to −3 were calculated, in a supercell of 104 atoms whose images lie 11.1 Å apart. There, at one mean-value k-point, away from Γ, VASP relaxed 26 defect structures with PBEsol, and then, with r²SCAN, the best at each charge that the defect held. A relaxation stops, often at its first step in the second functional, once it is predicted to gain under 4 meV more in the first or 8 meV in the second, and that gain is counted. One that runs out of steps may have up to 50 meV left. The size correction (after Kumagai and Oba) uses a static permittivity of 8 to 55 by axis. Of three sites it is on the one that is lowest at a charge of +1, by 0.10 and 0.28 eV in PBEsol. Its other charges were started only there, and on another site its levels may differ.", "Aligned by the mean electrostatic potential, HSE06's valence-band top lies 1.06 eV below r²SCAN's, and its conduction-band bottom 0.29 eV above r²SCAN's, whose gap is 7.61 eV with the supercell's settings. Unless it is said below, a deep level stays put while those edges move, so its depth changes by that edge's shift.", "The level (+1/−1) takes more than one electron at once, but there the charge 0 lies 0.00 eV higher, so near that a negative U isn't shown.", "At a charge of +1, it has 8 F at 2.13 to 2.49 Å, where Ba had 9 F at 2.51 to 2.90 Å (of which 1 F is now 3.50 Å away), and 2 F atoms have moved 2.7 to 2.8 Å off their sites. At a charge of −1, it has 6 F at 2.13 to 2.99 Å, where Ba had 9 F at 2.51 to 2.90 Å (of which 3 F are now 2.96 to 3.73 Å away), and lies 0.6 Å off the site, and one F atom has moved 2.6 Å off its site. At a charge of −2, with one unpaired electron and 61% of the atoms' spin on one Y and one Ba, it has 5 F at 2.13 to 2.92 Å, where Ba had 9 F at 2.51 to 2.90 Å (of which 4 F are now 3.24 to 3.74 Å away), and lies 0.7 Å off the site, and one F atom has moved 2.4 Å off its site. At a charge of −3, with two unpaired electrons and 35% of the atoms' spin on one Y, it has 5 F at 2.16 to 2.74 Å, where Ba had 9 F at 2.51 to 2.90 Å (of which 4 F are now 3.28 to 4.18 Å away), and lies 0.7 Å off the site, and one F atom has moved 2.5 Å off its site.", "These energies put the crystal 8 meV per atom above its competing phases of other formulas, which is within the functional's error, so it is taken as level with them, which narrows the chemical potentials' range or fixes them.", "Where a closed shell's last filled and first empty orbitals lay close in energy and were at least partly localised, our DFT code relaxed it in r²SCAN both without spin and as a triplet. For the charge of −3, where they lay 0.68 eV apart, the triplet was then relaxed in VASP too, and there it lies 0.15 eV lower than the closed shell, and so takes its place. No state with opposed spins and no net moment was sought.", "At a charge of −1 the defect can capture a hole from the valence-band top, which frees 8.03 eV. The atoms then rearrange, by 18.9 amu^½ Å in mass-weighted distance, and give 1.80 eV to phonons, so the emission peaks at 6.23 eV. Of that relaxation, 0.60 eV is the correction for the cell's size, mostly for the ions' polarisation beyond it. The motion and its forces are only those within the cell. An atom moves by 1.5 Å or more, so that distance is too long if a like site lies nearer. By the forces that set off that motion, the phonons' mean energy is 28 meV, and so the Huang–Rhys factor is 65. That makes the band 0.52 eV wide at half its height in the cold, and 0.75 eV at 300 K. The two states' parabolas cross 5.4 eV up, which is the classical barrier to capture without light. Any error in HSE06's gap passes into these energies. This capture is at the level (0/−1), 8.03 eV above the valence-band top and 0.92 eV below the conduction-band bottom. That isn't among the levels above, since the state at a charge of 0 misses being stable by 0.00 eV where it comes nearest. In that state, with one unpaired electron and 80% of the atoms' spin on one Y, it has 8 F at 2.27 to 2.67 Å, where Ba had 9 F at 2.51 to 2.90 Å (of which 1 F is now 3.35 Å away), and 2 F atoms have moved 2.8 Å off their sites. One pair of parabolas doesn't describe so long a move, so the phonons' energy, the Huang–Rhys factor and the barrier can't be trusted. The hole is taken from its band's edge, though by this method it first traps itself in this crystal, by 1.40 eV, which would lower the zero-phonon line by as much. In our tests in GaN, this method's emission peaks were 0.15 to 0.9 eV too low.", "F₂ is taken as no richer than at 1000 K and 1 bar, and all else is at 0 K. With the Fermi level less than 5.63 eV above the valence-band top its energy is below zero, so it would form until it had pushed the Fermi level back.", "By this method, the last electron at a charge of −2 and −3 is bound hardly more deeply, if at all, than one that traps itself in the perfect crystal, which gains 0.82 eV with its self-interaction avoided. So it may belong or pass to the host, and those charges may not be stable. The charge −2 is stable by only 0.08 eV, which is within this method's error, so it may not be stable at all. Each charge's spin was chosen at a k-point that splits degenerate levels, and in PBEsol unless another came close there or a triplet was run as above, so a higher one may be the true one. This Y has its usual valence at a charge of +1, so at −1, −2 and −3 the last electrons may be trapped on the host's atoms beside it. Only the nearest neighbours are listed, so longer bonds may be left out. Where Y has a partly filled d shell, its levels are less sure, since r²SCAN misplaces such a shell. HSE06 often makes so wide a gap too narrow, by a few tenths of an eV or, in the widest, by over 2 eV, so levels may lie further from one edge or both than is given, and one just inside the true gap may be missed. The edges' error also passes into the formation energies of charged states, and of those with a shallow or localised carrier."], "on_the_method": {"known_error": "Twenty donors' levels were 0.15 eV from measured ones on average, but the seven deeper than 0.1 eV were 0.4 off and the worst 1.4; formation energies were 0.5 eV off for Schottky and Frenkel pairs, nearly all in halides, and a like calculation of neutral oxygen vacancies was 0.8 eV off."}}, "run_times": {"this_property": ["Our DFT code, r²SCAN single point (52 atoms, 12 k-points): 26 s on 4 vCPUs (AMD EPYC).", "Our DFT code, HSE06 single point (52 atoms, 8 k-points): 2.5 min on 32 vCPUs (AMD EPYC).", "Our DFT code, r²SCAN single point with band energies (52 atoms, 30 k-points, bands at 4 k-points): 21 s on 16 vCPUs (AMD EPYC).", "Our DFT code, r²SCAN DFPT Γ-point phonons, permittivity and Born charges with their ground state (52 atoms, 12 k-points, further k-points of its own for the field's response): 3.6 min on 16 vCPUs (AMD EPYC).", "pydefect, finite-size charge corrections, 30 runs: 2 to 6 s each on 4 vCPUs, summing to 93 s.", "Our DFT code, r²SCAN relaxation of a supercell's atoms, to compare its spins (104 atoms, 1 k-point, 3 steps): 2.2 min on 4 vCPUs (Intel Xeon).", "Our DFT code, r²SCAN relaxation of a supercell's atoms, to compare its spins (104 atoms, 1 k-point, spin-polarised, 13 steps): 5.6 min on 16 vCPUs (Intel Xeon).", "Its runs, timed or not, include those on the perfect crystal, and any on an element, but not those behind its hull of competing phases."]}}